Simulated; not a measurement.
{"formula": "CaZrBi2", "space_group": "R-3m", "property": "electric field gradients and quadrupole couplings", "method": {"name": "r²SCAN+rVV10", "program": "dft", "known_error": "In our tests on 74 crystals, 83 quadrupole couplings of various elements lay typically 10% from the measured ones, and within 25% four times in five, though small ones can be far off."}, "notes": ["The gradients are for atoms at rest. Vzz is the tensor's principal value of largest size. A coupling is the size of eQVzz/h, for the isotope's tabulated quadrupole moment Q (Stone, IAEA, INDC(NDS)-0833, 2021, and for Bi arXiv:2503.19488). The gradients are calculated with harder PAW data than usual, which can change the gradients at elements other than Bi by about a tenth.", "Spin–orbit coupling is left out, which can move the gradients at and beside Bi. In our tests it moved some heavy elements' by next to nothing, and Bi's in Bi₂Se₃ by over half."], "caution": "Some of these results are doubtful; see the notes after them.", "values": {"sites": {"Ca": {"Vzz_1e21_V_per_m2": 0.21, "asymmetry": 0.0, "isotope": "43Ca", "quadrupole_coupling_size_MHz": 0.208, "highest_NQR_line_MHz": 0.045}, "Zr": {"Vzz_1e21_V_per_m2": -2.73, "asymmetry": 0.0, "isotope": "91Zr", "quadrupole_coupling_size_MHz": 11.6, "highest_NQR_line_MHz": 3.48}, "Bi": {"Vzz_1e21_V_per_m2": -7.82, "asymmetry": 0.0, "Vzz_axis": "along c", "isotope": "209Bi", "quadrupole_coupling_size_MHz": 79.8, "highest_NQR_line_MHz": 13.3}}}, "structure": {"cell": {"a": 4.288, "c": 22.284}, "sites": [["Ca", "3a", 0, 0, 0], ["Zr", "3b", 0, 0, 0.5], ["Bi", "6c", 0, 0, 0.2434]], "relaxed_in": "r²SCAN+rVV10", "starting_structure": "a calculated one from the Alexandria database"}, "ground_state": {"method": "r²SCAN+rVV10", "program": "dft", "energy_above_hull_meV_per_atom": 0, "magnetic_order": "none"}, "notes_on_the_results": {"notes": ["By Löwdin's projections, Bi's p orbital along the axis of Vzz holds 1.34 electrons, and the two across it 1.30 each on average. These counts move charge from anions to cations, so they compare only between sites with like neighbours, and to about 0.03 electron. In our tests an imbalance of under 0.2 electron followed the gradient poorly.", "At Ca and Zr, a coarser mesh of k-points may change the gradient by up to a quarter, or by 0.04 × 10²¹ V/m² where it is small.", "The remaining notes are on the crystal's structure and ground state.", "Spin–orbit coupling takes the ground state's density of states at the Fermi level from 0.21 to 0.26 per eV per atom."]}, "run_times": {"this_property": ["r²SCAN+rVV10 single point with electric field gradients, 2 runs (4 atoms, 800 eV cutoff): 22 s (4,000 k-points) and 38 s (8,788 k-points) on 16 vCPUs (AMD EPYC).", "r²SCAN+rVV10 single point (4 atoms, 2,048 k-points): 22 s on 4 vCPUs (AMD EPYC).", "Together these used 17 vCPU-minutes."]}}